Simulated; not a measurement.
{"material": "amorphous SiO₂/largely crystalline HfO₂ with an oxide layer of 75% Gd and 25% Dy", "family": "dipole layers between amorphous silica and largely crystalline hafnia", "design": {"dopant": "Dy", "codopant": "Gd", "share": 75}, "added_cations_1e14_per_cm2": {"Dy": 1.81, "Gd": 5.44}, "method": "Learned potentials made this structure. NEP89 quenched the two films, and PET-MAD relaxed them, and then, with every mass set to 25 u, melted the middle of the stack at 5000 K, held it at 3200 K for 4.5 ps, cooled it to 1400 K in 9 ps and then to 100 K, and relaxed it. r²SCAN in VASP at 420 eV (PAW, Γ point, dipole correction) then relaxed it for up to 12 steps, towards 0.12 eV/Å. Atoms tagged 0 stayed where the potentials put them, and those tagged 2 moved as one body. A threshold shift is the vacuum step of a blank, which is the same stack with a layer of HfO₂, less this stack's. The learned potential is poor for open 4f shells, so it melted Y in place of Dy, and only the DFT relaxation tells the two apart. There Dy is trivalent, with its 4f electrons held in the core, so their levels are left out of the gap. The learned potential is poor for open 4f shells, so it melted Y in place of Gd, and only the DFT relaxation tells the two apart. There Gd is trivalent, with its 4f electrons held in the core, so their levels are left out of the gap. Our DFT code has no PAW file of Eu, Gd or Yb with 4f in the core, so VASP calculated these cells. The undoped ones are our DFT code's.", "check_against_measurements": "This method missed its check: for six elements, differences between mean shifts were 0.32 V off, where 0.25 was allowed and predicting no change gives 0.44. That supports a large change's direction, and not its size. The other quantities are unchecked. Measured with Dy alone, in other stacks: about −0.25 V from a 1 nm cap, of which an unknown share reached the interface (Van Elshocht et al., Journal of Vacuum Science and Technology B 27, 209, 2009). Measured with Gd alone, in other stacks: about −0.35 V from a cap of unknown dose, though +0.11 V without the gate's silicon overlayer (Caraveo-Frescas et al., Applied Physics Letters, 2012).", "limits": "There is no silicon channel, gate metal or fixed charge, and the layer was put at the interface by hand. The potentials have no explicit long-range electrostatics. PET-MAD's energies favour large dipoles more than r²SCAN's do, so it probably exaggerates differences between layers. The slab's free faces can set its gap. The melt's height is fixed by an assumed volume for each oxide, which the added thickness mostly repeats.", "note": "This is one small glass. Its step scatters from glass to glass by 0.6 to 1.2 V, depending on the layer, so only the mean of many is a prediction. A state's shares are of its weight inside VASP's PAW spheres, and another division would give other shares.", "caution": "Some of these results are doubtful; see the notes after them.", "zero_of_the_shifts": "The blank only adds HfO₂ to HfO₂, which should shift nothing, yet its vacuum step lies 0.26 ± 0.05 V from that of the stack with no layer, for an unknown cause. So the zero of these shifts is unsure by about that much, and those from the blank were mostly more negative than the measured ones.", "threshold_shift_of_all_cells_V": {"mean": -0.475, "standard_error": 0.069, "cells": 128, "mean_from_the_stack_with_no_layer": -0.21}, "r2SCAN": {"vacuum_step_hafnia_less_silica_eV": -0.939, "slab_gap_eV": 3.882, "highest_filled_state_shares": {"O": 0.93, "Si": 0.0, "Hf": 0.01, "Gd": 0.03, "Dy": 0.02}, "lowest_empty_state_shares": {"O": 0.54, "Si": 0.32, "Hf": 0.03, "Gd": 0.09, "Dy": 0.02}, "threshold_shift_V": 0.172, "largest_force_left_eV_per_angstrom": 0.275, "dopants": {"Dy": {"effective_coordination_number": 4.82, "oxygen_bond_angstrom": 2.253, "share_of_its_oxygens_on_Si": 0.45, "share_of_its_oxygens_on_Hf": 0.64}, "Gd": {"effective_coordination_number": 5.54, "oxygen_bond_angstrom": 2.291, "share_of_its_oxygens_on_Si": 0.39, "share_of_its_oxygens_on_Hf": 0.48}}, "Si_O_Si_bridges": 41, "oxygens_on_one_Si": 13, "O_O_bonds": 0}, "structure_from_the_learned_potentials": {"cell_angstrom": [10.5, 10.5, 30.0], "elements": "O Si Si O O Si Si O O Si O O O O O O Si Si O O O O O Si O O O O O Si O O Si Si Si O O O O O Si O Si O O Si O Si O O O O O O Si Si Si O Si O Si O O O O O Si Si Si O O O O O Hf O O O O O Hf O Hf O Hf O O O O Hf O O O O O Hf O Hf Hf O Hf O O Hf Hf O O O O Hf O O Hf O O Hf Hf O Hf Hf O Hf Hf O O O Hf O O O O Hf O Hf O O Hf Hf O O O O O O Gd Gd O O O Gd O O O O O O O O Gd Gd Dy Gd Dy O", "tags": "10001001011011011111001100001111101001110010110010011001110010110010011122221221212122121122222112222121121211221221121211111121211221122211111111111111111111111111", "positions_angstrom": [[0.084, 4.069, 10.316], [0.858, 0.258, 6.882], [0.683, 7.931, 6.534], [0.767, 7.976, 8.165], [6.14, 2.305, 13.84], [5.648, 7.048, 6.789], [1.409, 3.101, 6.947], [5.851, 0.153, 12.286], [6.904, 7.275, 5.737], [9.567, 3.872, 11.651], [6.294, 7.284, 15.785], [8.52, 2.298, 8.41], [4.888, 10.394, 14.628], [7.38, 10.496, 14.631], [2.857, 6.079, 8.254], [1.456, 9.212, 15.119], [2.566, 5.949, 12.648], [6.095, 0.66, 13.839], [9.088, 7.767, 11.449], [1.621, 7.065, 13.323], [10.346, 3.455, 6.689], [1.143, 9.414, 6.0], [7.803, 4.304, 14.465], [9.481, 9.307, 11.627], [4.306, 6.373, 6.133], [8.108, 4.556, 7.188], [7.948, 8.412, 7.821], [8.141, 2.042, 5.937], [8.221, 10.292, 11.457], [7.622, 2.59, 9.755], [8.824, 5.266, 11.902], [2.262, 8.256, 9.95], [5.29, 6.018, 11.765], [8.178, 8.204, 6.201], [6.722, 0.057, 10.949], [1.36, 10.481, 8.405], [1.685, 6.778, 6.006], [10.406, 3.293, 12.841], [6.348, 9.414, 9.835], [2.559, 4.48, 13.356], [8.206, 0.493, 6.49], [6.148, 6.028, 7.937], [6.28, 3.978, 13.912], [6.993, 0.261, 7.585], [4.117, 6.508, 12.822], [1.118, 7.628, 14.787], [1.627, 2.932, 8.534], [8.802, 3.104, 7.013], [10.361, 9.679, 10.302], [5.395, 8.51, 7.518], [6.852, 3.969, 9.439], [8.545, 2.748, 11.066], [4.505, 6.391, 10.321], [9.749, 0.4, 7.004], [2.838, 5.842, 6.66], [1.259, 3.058, 10.05], [8.178, 6.5, 11.094], [5.826, 4.575, 12.372], [6.639, 9.308, 8.254], [1.596, 1.596, 6.314], [2.36, 3.549, 14.705], [2.412, 4.269, 6.374], [6.678, 6.854, 11.601], [6.586, 1.43, 10.101], [9.667, 7.594, 6.011], [8.064, 9.692, 5.495], [2.943, 6.727, 9.826], [0.899, 9.18, 9.256], [7.376, 5.182, 8.506], [8.25, 6.128, 9.501], [5.32, 4.702, 14.95], [1.851, 2.036, 11.029], [4.502, 6.592, 22.693], [4.172, 8.341, 24.504], [3.023, 10.092, 24.078], [6.98, 4.842, 24.458], [5.811, 4.856, 20.887], [9.425, 8.344, 24.501], [7.023, 10.095, 22.498], [3.507, 2.798, 19.399], [0.359, 1.342, 22.972], [8.295, 4.896, 20.571], [5.616, 4.841, 22.98], [8.305, 8.266, 20.451], [3.026, 3.091, 24.076], [1.728, 4.847, 24.454], [0.958, 3.638, 18.562], [7.029, 6.586, 22.496], [8.499, 1.345, 20.66], [7.338, 10.102, 20.401], [4.499, 3.092, 22.685], [4.498, 10.094, 22.694], [9.75, 6.595, 22.688], [1.727, 1.342, 24.444], [9.424, 4.847, 24.504], [1.82, 9.919, 20.315], [3.597, 10.425, 19.586], [8.279, 6.592, 24.081], [5.614, 1.344, 22.983], [9.422, 1.338, 24.5], [8.278, 3.093, 24.086], [8.49, 8.639, 16.724], [1.774, 3.096, 22.492], [1.828, 3.258, 20.352], [4.573, 4.684, 19.276], [7.029, 3.092, 22.5], [0.921, 1.386, 20.622], [9.75, 3.096, 22.696], [5.996, 3.187, 18.846], [9.837, 1.238, 18.822], [9.744, 10.092, 22.683], [6.983, 8.341, 24.45], [1.484, 5.018, 16.995], [1.774, 10.089, 22.491], [1.778, 6.591, 22.492], [7.369, 3.035, 20.401], [7.128, 6.606, 20.314], [4.168, 1.346, 24.504], [4.636, 8.508, 19.053], [3.026, 6.591, 24.079], [0.471, 4.832, 20.817], [4.876, 1.375, 18.904], [1.751, 6.541, 20.362], [8.613, 10.233, 18.831], [8.802, 3.061, 18.858], [3.114, 4.129, 16.021], [0.365, 4.846, 22.977], [0.648, 6.429, 18.661], [1.731, 8.344, 24.448], [2.196, 5.815, 11.031], [0.586, 8.285, 20.829], [8.277, 10.091, 24.08], [6.98, 1.346, 24.459], [9.634, 4.884, 18.996], [5.807, 8.397, 20.837], [4.17, 4.838, 24.499], [0.363, 8.345, 22.973], [5.612, 8.343, 22.98], [8.328, 6.433, 18.524], [5.936, 1.317, 20.792], [0.74, 10.069, 18.68], [9.94, 1.306, 14.353], [6.066, 9.996, 18.72], [9.773, 4.945, 16.897], [6.336, 9.374, 16.35], [0.886, 1.291, 12.925], [0.878, 3.899, 15.309], [1.948, 6.679, 15.845], [10.346, 9.707, 12.889], [9.635, 8.332, 18.685], [3.289, 5.61, 17.996], [9.696, 1.309, 16.883], [5.552, 6.597, 18.926], [3.05, 4.979, 20.606], [2.972, 8.07, 20.049], [4.235, 8.654, 17.071], [10.014, 7.479, 14.923], [4.556, 1.085, 17.045], [3.176, 0.08, 15.818], [9.568, 9.917, 15.183], [9.401, 3.031, 15.4], [8.31, 6.496, 15.997], [4.356, 6.269, 15.986], [2.473, 1.943, 14.419]]}, "structure_after_r2SCAN": {"cell_angstrom": [10.5, 10.5, 30.0], "elements": "O Si Si O O Si Si O O Si O O O O O O Si Si O O O O O Si O O O O O Si O O Si Si Si O O O O O Si O Si O O Si O Si O O O O O O Si Si Si O Si O Si O O O O O Si Si Si O O O O O Hf O O O O O Hf O Hf O Hf O O O O Hf O O O O O Hf O Hf Hf O Hf O O Hf Hf O O O O Hf O O Hf O O Hf Hf O Hf Hf O Hf Hf O O O Hf O O O O Hf O Hf O O Hf Hf O O O O O O Gd Gd O O O Gd O O O O O O O O Gd Gd Dy Gd Dy O", "tags": "10001001011011011111001100001111101001110010110010011001110010110010011122221221212122121122222112222121121211221221121211111121211221122211111111111111111111111111", "positions_angstrom": [[-0.05, 4.069, 10.199], [0.858, 0.258, 6.882], [0.683, 7.931, 6.534], [0.767, 7.976, 8.165], [5.586, 2.377, 13.803], [5.648, 7.048, 6.789], [1.409, 3.101, 6.947], [5.61, 0.246, 12.172], [6.904, 7.275, 5.737], [9.483, 3.912, 11.582], [5.692, 7.448, 15.672], [8.52, 2.298, 8.41], [4.371, 10.445, 14.418], [6.882, 10.633, 14.588], [2.857, 6.079, 8.254], [0.919, 9.332, 15.046], [2.327, 6.112, 12.66], [5.621, 0.743, 13.744], [8.898, 7.815, 11.451], [1.349, 7.264, 13.234], [10.346, 3.455, 6.689], [1.143, 9.414, 6.0], [7.298, 4.356, 14.393], [9.332, 9.354, 11.528], [4.306, 6.373, 6.133], [8.108, 4.556, 7.188], [7.948, 8.412, 7.821], [8.141, 2.042, 5.937], [8.054, 10.325, 11.402], [7.59, 2.575, 9.738], [8.699, 5.274, 11.88], [2.217, 8.295, 9.968], [5.062, 6.099, 11.779], [8.178, 8.204, 6.201], [6.559, 0.099, 10.9], [1.36, 10.481, 8.405], [1.685, 6.778, 6.006], [10.394, 3.418, 12.744], [6.245, 9.419, 9.809], [2.264, 4.746, 13.547], [8.206, 0.493, 6.49], [6.148, 6.028, 7.937], [5.757, 4.028, 13.915], [6.993, 0.261, 7.585], [3.88, 6.682, 12.784], [0.626, 7.757, 14.636], [1.627, 2.932, 8.534], [8.802, 3.104, 7.013], [10.218, 9.625, 10.185], [5.395, 8.51, 7.518], [6.852, 3.969, 9.439], [8.484, 2.725, 11.074], [4.382, 6.432, 10.309], [9.749, 0.4, 7.004], [2.838, 5.842, 6.66], [1.114, 3.017, 10.006], [8.034, 6.521, 11.105], [5.408, 4.614, 12.368], [6.639, 9.308, 8.254], [1.596, 1.596, 6.314], [1.956, 3.774, 14.856], [2.412, 4.269, 6.374], [6.528, 6.813, 11.65], [6.492, 1.457, 10.023], [9.667, 7.594, 6.011], [8.064, 9.692, 5.495], [2.836, 6.741, 9.818], [0.899, 9.18, 9.256], [7.376, 5.182, 8.506], [8.181, 6.165, 9.514], [4.818, 4.789, 14.964], [1.593, 1.93, 10.982], [3.541, 6.645, 22.442], [3.21, 8.394, 24.253], [2.062, 10.144, 23.827], [6.019, 4.895, 24.207], [4.87, 4.96, 20.645], [8.464, 8.397, 24.25], [6.062, 10.148, 22.248], [2.571, 2.847, 19.143], [-0.602, 1.395, 22.721], [7.367, 4.94, 20.368], [4.655, 4.894, 22.729], [7.34, 8.336, 20.251], [2.065, 3.144, 23.825], [0.767, 4.9, 24.203], [0.089, 3.767, 18.371], [6.068, 6.639, 22.246], [7.559, 1.379, 20.43], [6.41, 10.148, 20.194], [3.538, 3.145, 22.434], [3.536, 10.147, 22.443], [8.789, 6.648, 22.438], [0.766, 1.395, 24.193], [8.463, 4.9, 24.254], [0.901, 9.963, 20.108], [2.595, 10.492, 19.159], [7.318, 6.645, 23.83], [4.653, 1.397, 22.732], [8.461, 1.39, 24.249], [7.316, 3.146, 23.836], [7.941, 8.667, 16.484], [0.813, 3.149, 22.241], [0.905, 3.308, 20.141], [3.601, 4.721, 19.138], [6.068, 3.145, 22.249], [-0.039, 1.456, 20.399], [8.789, 3.149, 22.445], [5.073, 3.264, 18.698], [8.893, 1.259, 18.657], [8.782, 10.145, 22.432], [6.022, 8.394, 24.199], [0.692, 5.273, 16.952], [0.813, 10.142, 22.24], [0.817, 6.644, 22.241], [6.465, 3.104, 20.177], [6.199, 6.642, 20.054], [3.207, 1.399, 24.253], [3.697, 8.556, 18.856], [2.065, 6.644, 23.828], [-0.438, 4.905, 20.577], [3.986, 1.439, 18.743], [0.96, 6.563, 20.085], [7.578, 10.317, 18.509], [7.922, 3.118, 18.654], [2.562, 4.411, 16.259], [-0.596, 4.899, 22.726], [-0.296, 6.522, 18.481], [0.769, 8.397, 24.198], [2.042, 5.876, 11.03], [-0.313, 8.333, 20.583], [7.316, 10.144, 23.829], [6.019, 1.399, 24.208], [8.744, 4.945, 18.817], [4.85, 8.364, 20.594], [3.209, 4.89, 24.248], [-0.598, 8.398, 22.722], [4.651, 8.396, 22.729], [7.435, 6.472, 18.364], [4.994, 1.368, 20.572], [-0.236, 10.141, 18.528], [9.524, 1.472, 14.203], [5.11, 10.012, 18.634], [9.044, 5.08, 16.708], [5.83, 9.536, 16.343], [0.696, 1.371, 12.973], [0.396, 4.024, 15.313], [1.357, 6.814, 15.768], [10.149, 9.813, 12.796], [8.775, 8.384, 18.549], [2.167, 5.948, 18.291], [8.955, 1.371, 16.72], [4.635, 6.601, 18.571], [2.158, 4.926, 20.554], [2.087, 8.207, 19.974], [3.535, 8.698, 16.86], [9.52, 7.562, 14.629], [4.163, 1.146, 16.864], [2.698, 0.125, 15.71], [9.076, 10.048, 15.046], [8.897, 3.112, 15.352], [7.706, 6.567, 15.624], [3.852, 6.447, 16.027], [2.13, 2.176, 14.562]]}, "notes_on_the_results": {"known_limit": "Where our DFT code holds a lanthanide's 4f shell in the core, it uses pslibrary's PAW files with an added f projector. That projector was set by agreement with VASP, so a repeat in VASP isn't wholly independent. "}, "run_times": ["melt and quench of 2 cells with the learned potential PET-MAD, 64 runs (164 atoms): 1,963 to 4,196 s each on 4 vCPUs (AMD EPYC, Intel Xeon).", "r²SCAN relaxation in VASP, 128 runs (164 atoms): 984 to 3,728 s each on 16 vCPUs (AMD EPYC, Intel Xeon).", "HSE06 single point in VASP, 4 runs (164 atoms): 1,331 to 1,927 s each on 16 vCPUs (AMD EPYC, Intel Xeon)."]}